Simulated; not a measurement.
{"formula": "Pt2AgAu9", "space_group": "P4/mmm", "property": "Bader charges", "method": {"name": "r²SCAN, with Bader's analysis of the density", "program": "our DFT code", "known_error": "In our tests on over 100 crystals, our DFT code's and VASP's mean charges of an element differed by 0.01 e in the median, and by about 0.3 e at most, in perchlorates, where our DFT code's match a calculation with all the electrons."}, "notes": ["Sites are numbered by element in the order of the structure's list, and are given only where an element's atoms differ by 0.05 e or more.", "A Bader charge is not an oxidation state: in a salt it's usually smaller, and in an alloy it also counts how the atoms share the space.", "Our own script averages the atoms' charges, and gives any maximum of the density on a bond between two like atoms of a non-metal or metalloid to those atoms.", "Electrons between the atoms, as in an electride, count as an atom's unless the density has a maximum there.", "The values leave out spin–orbit coupling."], "structure": {"cell": {"a": 4.105, "c": 12.165}, "sites": [["Pt", "2g", 0, 0, 0.3354], ["Ag", "1a", 0, 0, 0], ["Au", "1c", 0.5, 0.5, 0], ["Au", "2e", 0, 0.5, 0.5], ["Au", "2h", 0.5, 0.5, 0.3342], ["Au", "4i", 0, 0.5, 0.1693]], "relaxed_in": "r²SCAN", "starting_structure": "a calculated one from the Alexandria database"}, "values": {"mean_charges_e": {"Pt": -0.11, "Ag": 0.3, "Au": -0.01}, "charges_of_unlike_sites_e": {"Au1": -0.08, "Au2": 0.03, "Au3": 0.03, "Au4": -0.03}, "mean_basin_volumes_Å3": {"Pt": 17.3, "Ag": 15.1, "Au": 17.3}}, "ground_state": {"method": "r²SCAN", "program": "our DFT code", "energy_above_hull_meV_per_atom": 20, "magnetic_order": "none"}, "run_times": {"this_property": ["Our DFT code, r²SCAN single point with Bader charges (12 atoms, 432 k-points): 28 s on 4 vCPUs (AMD EPYC)."]}}